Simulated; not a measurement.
{"formula": "ZrPdAgAl", "space_group": "F-43m", "property": "Bader charges", "method": {"name": "r²SCAN, with Bader's analysis of the density", "program": "our DFT code", "known_error": "In our tests on over 100 crystals, our DFT code's and VASP's mean charges of an element differed by 0.01 e in the median, and by about 0.3 e at most, in perchlorates, where our DFT code's match a calculation with all the electrons."}, "notes": ["A Bader charge is not an oxidation state: in a salt it's usually smaller, and in an alloy it also counts how the atoms share the space.", "Our own script averages the atoms' charges, and gives any maximum of the density on a bond between two like atoms of a non-metal or metalloid to those atoms.", "Electrons between the atoms, as in an electride, count as an atom's unless the density has a maximum there."], "values": {"mean_charges_e": {"Zr": 1.64, "Pd": -1.53, "Ag": -0.99, "Al": 0.88}, "mean_basin_volumes_Å3": {"Zr": 13.7, "Pd": 22.5, "Ag": 20.5, "Al": 12.2}}, "structure": {"cell": {"a": 6.505}, "sites": [["Zr", "4a", 0, 0, 0], ["Pd", "4c", 0.25, 0.25, 0.25], ["Ag", "4d", 0.75, 0.75, 0.75], ["Al", "4b", 0.5, 0.5, 0.5]], "relaxed_in": "r²SCAN", "starting_structure": "a calculated one from the Alexandria database"}, "ground_state": {"method": "r²SCAN", "program": "our DFT code", "energy_above_hull_meV_per_atom": 86, "magnetic_order": "none"}, "run_times": {"this_property": ["Our DFT code, r²SCAN single point with Bader charges (4 atoms, 15×15×15 k-mesh): 16 s on 4 vCPUs (AMD EPYC)."]}}